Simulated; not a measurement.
{"formula": "RhPt5", "space_group": "C2/m", "property": "magnetic ground state among collinear orders", "method": {"name": "r²SCAN", "program": "dft", "known_error": "On metals with no moment on V to Ni or in an f shell in our tests, it told rightly whether a magnet has a net moment or is an antiferromagnet in 4 of 7, gave moments to 7 of 18 that have no magnetic order, and made weak magnets' moments several times too large. Its competing phases and elements may have used any of our builds. Put on one zero, their energies agreed within 0.13 meV per atom in nine of ten, but about one magnetic run in fifty ended in another state."}, "notes": ["The moments are spins alone, and a site's is that within a sphere whose radius is about 0.4 of its atom's shortest bond.", "A label such as Pt1 counts that element's sites, in the structure's order.", "The values with spin–orbit coupling rest on a further run, with no atom moved and the spins started along c. All the others leave it out.", "The magnetic orders were compared without spin–orbit coupling, which is strong on Rh, and can change which is lowest.", "r²SCAN can give a metal moments that are too large, or that the real one lacks, and can choose the wrong order."], "caution": "Some of these results are doubtful; see the notes after them.", "values": {"magnetic_order": "ferromagnetic", "kind_of_order_is_decided_in_this_method": true, "net_moment_μB_per_formula_unit": 3.05, "magnetisation_T": 0.39, "site_moments_μB": {"Rh": 1.1, "Pt1": 0.42, "Pt2": 0.4, "Pt3": 0.42}, "spin_polarisation_at_fermi_level_percent": -11, "with_spin_orbit": {"sizes_of_spin_moments_μB": {"Rh": 0.82, "Pt": 0.27}, "net_spin_moment_μB_per_formula_unit": 2.12}, "without_it_on_the_same_k_points": {"sizes_of_spin_moments_μB": {"Rh": 1.0, "Pt": 0.37}, "net_spin_moment_μB_per_formula_unit": 2.75}, "list_of_orders": [{"order": "parallel spins", "energy_meV_per_magnetic_atom": 0}, {"order": "spins opposed in all of the Pt3–Pt3 pairs at 2.79 Å (0.2 μB on Pt)", "energy_meV_per_magnetic_atom": 36}, {"order": "no moments", "energy_meV_per_magnetic_atom": 38}]}, "structure": {"cell": {"a": 12.139, "b": 2.771, "c": 5.542, "beta": 103.21}, "sites": [["Rh", "2a", 0, 0, 0], ["Pt", "2c", 0, 0, 0.5], ["Pt", "4i", 0.3356, 0, 0.6698], ["Pt", "4i", 0.3349, 0, 0.1658]], "relaxed_in": "r²SCAN", "starting_structure": "a calculated one from the Alexandria database"}, "ground_state": {"method": "r²SCAN", "program": "dft", "energy_above_hull_meV_per_atom": 7}, "notes_on_the_results": {"notes": ["By their coarse meshes of k-points, the list's energies can be several meV off.", "The polarisation is averaged over about 0.1 eV, and is negative since it favours the minority spin.", "This is the lowest state found from 26 collinear starts. The list's distances and energies, per Rh, are from rougher runs with fewer k-points, on the structure relaxed from parallel spins. With the two compared states relaxed and with the full k-points, the best other state lies 19.2 meV per Rh higher."]}}